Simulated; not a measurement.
{"formula": "PtTiO4", "space_group": "I4_1md", "property": "Seebeck coefficient against doping and temperature", "of": {"carriers": "holes"}, "method": {"name": "Boltzmann equation at a constant relaxation time, on r²SCAN's bands with spin–orbit coupling", "program": "The DFT code and BoltzTraP2 26.3.1", "known_error": "In our only tests with gaps over 1 eV in r²SCAN, on three oxides and TiCoSb, whose gaps reach 2.2 eV, it fell short of all 14 measured coefficients, typically by a third."}, "notes": ["BoltzTraP2 interpolated the bands from 116 k-points that symmetry leaves distinct, and misses further points near the edges by about 2 meV.", "Each mass is that of one parabolic band with as many holes and the same conductivity or Seebeck coefficient. Those are of the holes alone, and count the undoped crystal's own among them.", "The values without an axis are for grains of all orientations side by side.", "While one sign of carrier conducts, the coefficient depends on how the relaxation time changes with energy, and not on its length. The second set of values has scattering in proportion to the density of states, which in doped crystals missed measurements by more, nearly always falling short, and sometimes had the wrong sign.", "Doping only moves the Fermi level in the static crystal's bands, which is crude at 10²¹ per cm³. Phonon drag and polarons are left out, and whether the crystal can be so doped or so heated isn't calculated."], "caution": "Some of these results are doubtful; see the notes after them.", "structure": {"cell": {"a": 6.497, "c": 6.086}, "sites": [["Pt", "4a", 0, 0, 0], ["Ti", "4a", 0, 0, 0.4932], ["O", "8b", 0, 0.3052, 0.5048], ["O", "8b", 0, 0.3063, 0.9893]], "relaxed_in": "r²SCAN", "starting_structure": "a calculated one from the Alexandria database"}, "values": {"net_doping_per_cm3": [1e+18, 1e+19, 1e+20, 1e+21], "seebeck_coefficient_microvolt_per_K": {"300 K": [636, 438, 244, 85], "600 K": [723, 525, 328, 145], "900 K": [168, 558, 379, 188]}, "seebeck_coefficient_with_scattering_by_density_of_states_microvolt_per_K": {"300 K": [581, 384, 192, 38], "600 K": [662, 465, 269, 84], "900 K": [-119, 480, 319, 129]}, "seebeck_coefficient_by_axis_microvolt_per_K": {"a": {"300 K": [635, 437, 243, 80], "600 K": [718, 520, 323, 138], "900 K": [116, 551, 375, 185]}, "c": {"300 K": [636, 438, 246, 92], "600 K": [730, 532, 335, 153], "900 K": [244, 566, 383, 192]}}, "conductivity_over_relaxation_time_1e18_per_ohm_m_s": {"300 K": [0.014, 0.14, 1.4, 12], "600 K": [0.011, 0.11, 1.1, 9.5], "900 K": [0.019, 0.086, 0.83, 7.3]}, "conductivity_over_relaxation_time_by_axis_1e18_per_ohm_m_s": {"a": {"300 K": [0.012, 0.12, 1.2, 11], "600 K": [0.0098, 0.098, 0.96, 8.1], "900 K": [0.017, 0.073, 0.7, 6.1]}, "c": {"300 K": [0.017, 0.17, 1.7, 16], "600 K": [0.014, 0.14, 1.4, 13], "900 K": [0.023, 0.11, 1.1, 9.8]}}, "undoped_seebeck_coefficient_microvolt_per_K": {"600 K": -282, "900 K": -231}, "undoped_seebeck_coefficient_with_scattering_by_density_of_states_microvolt_per_K": {"600 K": -588, "900 K": -412}, "undoped_seebeck_coefficient_by_axis_microvolt_per_K": {"a": {"600 K": -337, "900 K": -277}, "c": {"600 K": -194, "900 K": -156}}, "undoped_conductivity_over_relaxation_time_1e18_per_ohm_m_s": {"600 K": 0.00041, "900 K": 0.02}, "undoped_conductivity_over_relaxation_time_by_axis_1e18_per_ohm_m_s": {"a": {"600 K": 0.00038, "900 K": 0.018}, "c": {"600 K": 0.00047, "900 K": 0.023}}, "undoped_carriers_of_each_sign_per_cm3": {"600 K": 1.3e+16, "900 K": 7.7e+17}, "fermi_level_below_the_valence_band_top_eV": {"300 K": [-0.13, -0.07, 0.0, 0.11], "600 K": [-0.32, -0.2, -0.07, 0.07], "900 K": [-0.51, -0.35, -0.17, 0.02]}, "conductivity_mass_in_electron_masses": {"300 K": [2.0, 2.0, 2.0, 2.3], "600 K": [2.5, 2.5, 2.5, 3.0], "900 K": [3.3, 3.3, 3.4, 3.8]}, "seebeck_mass_in_electron_masses": {"300 K": [3.0, 3.0, 3.0, 3.0], "600 K": [3.0, 3.0, 3.0, 2.9], "900 K": [2.9, 2.9, 2.9, 2.9]}, "highest_power_factor_over_relaxation_time_1e10_W_per_m_K2_s": {"300 K": 11, "600 K": 21, "900 K": 26}, "doping_at_that_power_factor_per_cm3": {"300 K": 4e+20, "600 K": 7e+20, "900 K": 1e+21}, "seebeck_coefficient_at_that_power_factor_microvolt_per_K": {"300 K": 140, "600 K": 173, "900 K": 188}, "gap_of_these_bands_eV": 1.04}, "ground_state": {"method": "r²SCAN", "program": "dft", "energy_above_hull_meV_per_atom": 18, "magnetic_order": "none"}, "notes_on_the_results": {"notes": ["The undoped crystal's own electrons and holes change the coefficient by 10 μV/K or more up to 10¹⁹ per cm³ at 900 K, and the second set's often at heavier doping and lower temperature too. Those values hang on the gap, and on giving electrons and holes the same relaxation time. r²SCAN usually makes a gap too narrow. HSE06 gives these bands a gap of 2.34 eV.", "The bands have a gap of 1.04 eV, against a gap of 1.03 eV without spin–orbit coupling.", "Within 0.3 eV of their top, the valence bands have maxima at a point near k = (0.01, 0, 0.65) (2 valleys), at the zone-boundary point k = (0.5, 0.5, 0) (2 valleys, in one spin–orbit branch, 0.21 eV lower), at the zone-boundary point k = (0.5, 0, 0.5) (4 valleys, in one spin–orbit branch, 0.22 eV lower) and at the zone-boundary point k = (0.5, 0.5, 0) (2 valleys, in one spin–orbit branch, 0.24 eV lower). Here k is in the reciprocal axes of the conventional cell. Valleys with a barrier of under 15 meV between them count as one. Where the coupling parts the spins, a valley that is named for a point may lie beside it.", "The undoped values hang on the gap, and the coefficient above all on the assumption that electrons and holes have the same relaxation time. At 600 K they hold only for a perfect crystal, since a real one's defects can outnumber so few carriers. At 300 K the gap is too wide for the sums to give them.", "The highest power factor is sought among the dopings of 10¹⁷ to 10²¹ per cm³ that give the coefficient the carriers' own sign, and leave the Fermi level within 0.5 eV of the gap. At 900 K it is still rising at one of those limits.", "The remaining notes are on the crystal's structure and ground state.", "In our tests on compounds of Rh, Ir, Pd, Pt or Au with oxygen or a halogen, so narrow a gap in r²SCAN was typically 45 to 65% narrower than HSE06's, which may itself be too wide."]}, "run_times": {"this_property": ["r²SCAN+SOC single point with band energies, 2 runs (12 atoms, 4×4×4 k-mesh): 6 s (bands at 40 k-points) and 11 s (bands at 95 k-points) on 16 vCPUs (AMD EPYC).", "r²SCAN+SOC single point with band energies (12 atoms, 4×4×4 k-mesh, bands at 13 k-points): 26 s on 4 vCPUs (Intel Xeon).", "BoltzTraP2, band interpolation and Boltzmann transport (12 atoms, 20 bands, 116 irreducible k-points): 14 s on 4 vCPUs (AMD EPYC).", "BoltzTraP2, band interpolation and search for valleys (12 atoms, 20 bands, 116 irreducible k-points): 4 s on 4 vCPUs (AMD EPYC).", "Together these used 7.5 vCPU-minutes."]}}